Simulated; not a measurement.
{"formula": "VMn5Al4", "space_group": "P4/mmm", "property": "orbital make-up of the electronic states", "method": {"name": "r²SCAN, with Löwdin's projections of the states", "program": "our DFT code", "known_error": "In our tests on 61 crystals, our DFT code and VASP agreed within 0.05 eV on a centre and 1 point on a share nine times in ten, but another choice of orbitals often changes a share by 10 to 60% of itself, and typically moves a centre by 0.1 eV, or by 0.3 for an early metal's d and 0.7 for a metal's p."}, "notes": ["Our DFT code projects the states on free atoms' orbitals, made orthogonal by Löwdin's method, and our own script averages over energy, so counts and shares are approximate.", "A shell's centre is the mean energy of the middle 80% of its filled states, over all its element's atoms, and its marks are the means around their 10% and 90% points. Its count includes its share of the bonds, so a formally empty shell has one too.", "Energies are from the Fermi level, and states are counted down to −12 eV, or −17 for V 3d and Al 3p. A shell may have gaps between its marks, so its centre is a mean and needn't be a level. Weight in a distant band can pull a mark far out, and the centre too.", "Densities of states are of both spins, and are converged to about 5%, except beside narrow peaks and in dips. Those at the Fermi level are averaged over about 0.1 eV, so beside a steep edge they take in its tail.", "The rest of the states lies in shells that aren't named, such as most elements' outer s, or in no orbital, as between the atoms. Most metals' empty p shells aren't projected on, so their neighbours' counts and shares take in part of that weight.", "The remaining notes are on the crystal's structure and ground state.", "r²SCAN can give a metal moments that are too large, or that the real one lacks, and can choose the wrong order.", "r²SCAN's large moments on Mn made several metals' volumes over 5% too large in our tests."], "values": {"filled_shells": {"V 3d": {"electrons_per_atom": 3.9, "centre_eV": -2.1, "lower_mark_eV": -3.8, "upper_mark_eV": -0.8}, "Mn 3d": {"electrons_per_atom": 5.8, "centre_eV": -2.9, "lower_mark_eV": -4.5, "upper_mark_eV": -1.0}, "Al 3p": {"electrons_per_atom": 2.5, "centre_eV": -3.9, "lower_mark_eV": -7.5, "upper_mark_eV": -1.1}}, "states_at_the_fermi_level_per_eV_per_atom": 0.47, "mean_states_per_eV_per_atom_in_ranges_from_the_fermi_level": {"−1.5 to 0 eV": 0.55, "−0.3 to 0 eV": 0.39, "0 to 0.3 eV": 0.54, "0 to 1.5 eV": 0.83}, "shares_at_the_fermi_level_percent": {"Mn 3d": 61, "Al 3p": 16, "V 3d": 7, "the rest": 15}, "states_at_the_fermi_level_per_eV_per_atom_of_its_element": {"V 3d": 0.34, "Mn 3d": 0.57, "Al 3p": 0.19}}, "structure": {"cell": {"a": 3.071, "c": 14.857}, "sites": [["V", "1a", 0, 0, 0], ["Mn", "1d", 0.5, 0.5, 0.5], ["Mn", "2h", 0.5, 0.5, 0.0958], ["Mn", "2h", 0.5, 0.5, 0.3001], ["Al", "2g", 0, 0, 0.198], ["Al", "2g", 0, 0, 0.4001]], "relaxed_in": "r²SCAN", "starting_structure": "a calculated one from the Alexandria database"}, "ground_state": {"method": "r²SCAN", "program": "our DFT code", "energy_above_hull_meV_per_atom": 51, "magnetic_order": "ferrimagnetic"}, "notes_on_the_results": {"notes": ["Within 1.5 eV of the Fermi level the density of states, per eV and atom and averaged over about 0.1 eV, is highest (1.46) at +1.15 eV. Within 1.5 eV of the Fermi level it is lowest (0.37) at −0.20 eV."]}, "run_times": {"this_property": ["Our DFT code, r²SCAN single point with density of states (10 atoms, 432 k-points, 2,205-point k-mesh for the density of states, spin-polarised): 28 s on 16 vCPUs (AMD EPYC)."]}}